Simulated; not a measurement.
{"material": "amorphous Si₄₇Y₃₁Al₂₂ oxide", "nominal_atomic_percent": {"Al": 8.04, "O": 63.44, "Si": 17.18, "Y": 11.33}, "how_its_cells_were_made": "The learned potential PET-MAD-S 1.6 cooled 6 melts of about 101 atoms (starting temperature 3600 to 4300 K) at 79 to 94 K/ps, with its pressure corrected to DFT's, to 45% of their starting temperature, and then to 300 K in a few ps. VASP, in r²SCAN+rVV10 without spin, then relaxed each glass's atoms and volume at 0 K. Springs kept the hot anions from pairing. So fast a quench leaves more disorder than a real glass has, and the composition may really crystallise or unmix.", "cell": "Number 3 of 6. One cell's values scatter about the glass's.", "atoms_in_the_cell": {"Al": 8, "O": 64, "Si": 17, "Y": 12}, "structure": {"method": "A learned potential's quench, last relaxed in r²SCAN+rVV10 by our DFT code.", "cubic_cell_side_angstrom": 10.968, "positions_angstrom": {"Al": [[0.65, 5.61, 10.86], [7.21, 9.9, 7.69], [7.69, 7.71, 9.92], [6.92, 1.69, 6.9], [10.92, 2.48, 1.05], [5.19, 9.18, 9.89], [1.03, 10.72, 10.59], [8.4, 4.39, 6.14]], "O": [[0.15, 9.36, 7.29], [0.23, 0.01, 2.89], [1.84, 4.34, 6.53], [1.78, 10.52, 9.03], [4.23, 2.18, 3.96], [5.61, 0.01, 10.59], [2.44, 8.1, 8.05], [0.36, 9.24, 0.08], [2.44, 10.34, 6.58], [10.92, 1.19, 10.75], [10.97, 6.75, 1.08], [6.25, 3.52, 3.12], [7.98, 0.5, 7.67], [7.24, 5.8, 5.96], [6.62, 1.95, 5.19], [4.02, 9.33, 0.23], [8.22, 6.13, 2.41], [9.62, 5.2, 7.13], [2.42, 2.06, 6.13], [4.98, 4.1, 5.42], [5.45, 2.12, 7.85], [8.37, 8.86, 6.88], [9.66, 8.63, 2.12], [4.45, 9.51, 8.3], [7.9, 6.77, 8.45], [4.51, 4.16, 9.86], [9.55, 7.7, 5.02], [8.97, 3.97, 9.53], [0.3, 1.42, 7.26], [6.5, 4.77, 0.81], [9.75, 2.52, 2.37], [10.85, 5.96, 9.27], [7.39, 9.25, 4.4], [4.64, 7.38, 9.47], [8.01, 3.05, 7.24], [0.25, 2.35, 4.59], [5.49, 6.42, 2.46], [2.6, 0.29, 3.64], [3.43, 1.11, 10.31], [6.9, 9.15, 9.28], [0.46, 3.9, 0.22], [5.61, 7.49, 7.14], [3.53, 6.26, 7.02], [2.85, 5.66, 4.59], [2.37, 5.58, 10.8], [6.05, 10.33, 6.41], [4.87, 8.38, 4.81], [6.07, 2.35, 0.65], [2.52, 2.72, 8.52], [9.59, 10.4, 4.96], [9.01, 3.98, 4.58], [2.19, 10.8, 1.02], [7.57, 0.22, 1.44], [0.28, 4.57, 3.37], [6.07, 5.02, 8.09], [0.16, 3.48, 8.3], [0.9, 6.81, 6.08], [1.56, 2.16, 1.96], [6.7, 7.21, 0.31], [4.39, 0.71, 1.8], [9.26, 8.0, 10.44], [5.32, 10.76, 3.98], [7.78, 1.54, 10.07], [4.08, 3.93, 1.58]], "Si": [[1.36, 2.75, 7.32], [5.85, 9.61, 4.97], [6.87, 6.24, 1.62], [10.09, 4.68, 8.61], [5.64, 3.58, 1.62], [10.29, 8.21, 0.67], [5.61, 2.94, 4.5], [3.94, 10.95, 0.4], [1.6, 0.56, 2.35], [6.72, 6.32, 7.43], [2.18, 5.92, 6.08], [1.68, 9.5, 7.75], [4.09, 7.81, 7.96], [8.75, 9.07, 5.32], [6.83, 0.92, 0.24], [4.18, 0.66, 3.37], [10.22, 3.32, 3.73]], "Y": [[2.2, 3.46, 4.29], [6.75, 3.53, 9.56], [5.06, 6.31, 4.64], [2.73, 3.23, 10.79], [9.08, 10.64, 2.78], [0.71, 0.27, 5.46], [4.35, 6.04, 0.18], [10.18, 7.4, 7.33], [4.16, 4.04, 7.62], [9.56, 1.74, 8.72], [10.09, 6.53, 3.25], [3.64, 0.68, 8.02]]}}, "density": {"method": "The volume that VASP's r²SCAN+rVV10 gave after the learned potential's quench.", "known_error": "It was 4% from the measured density (root mean square) in 45 oxide glasses and dense films.", "g_per_cm3": 3.5}, "thermal_conductivity": {"method": "Calculated by the harmonic theory of Allen and Feldman, in r²SCAN+rVV10 without spin, by our plane-wave PAW DFT code. That relaxed the cell's atoms again at its volume, to 0.003 eV/Å, and found its force constants by perturbation theory, at 500 eV and Γ. They were interpolated to 4×4×4 wavevectors, with the long-ranged forces of the Born charges. A mode's diffusivity sums its couplings to the others by the heat flux, and we gave that sum's delta function a Gaussian's standard deviation of 1.3 meV, which is four spacings of the lower half of the modes. The modes have Bose–Einstein statistics, and the structure is frozen at every temperature. Anharmonicity, the long free paths of sound waves, any electrons' heat and a film's interfaces are left out.", "known_error": "It usually reads low, and it failed its check on films. For about 55 bulk oxide glasses at room temperature, it gave a median 0.8 of the measured value, and 0.65 to 1.1 for eight in ten. About a quarter of those were measured as diffusivities, which we multiplied by our own heat capacities. For 19 oxide and nitride films the median was 0.8 too, but that range was 0.5 to 1.6, and it predicted the changes between one laboratory's films no better than assuming none. In–Zn and In–Ga–Zn oxides read 0.45 to 0.75, and no oxide of Hf or Zr could be checked. Other temperatures are nearly unchecked, and the cold values can be much lower still, as Si₃N₄'s was at 100 K.", "at_300_k_w_per_m_k": 0.812, "along_x_y_and_z_at_300_k_w_per_m_k": [0.798, 0.844, 0.794], "by_temperature_w_per_m_k": {"100 K": 0.412, "150 K": 0.569, "200 K": 0.678, "250 K": 0.756, "300 K": 0.812, "400 K": 0.886, "500 K": 0.93, "600 K": 0.957}}, "dielectric_response": {"method": "Perturbation theory in r²SCAN+rVV10 by our DFT code, on a shifted 2×2×2 mesh, with the ions' part from the harmonic modes at Γ. One soft mode can dominate that part in a cell.", "known_error": "These weren't themselves checked against measurements. In 356 oxide cells both constants were a median 2% above those of a method in VASP, whose static constant erred by about 25% against measured oxides. That one was 1.6 to 1.8 times too high for five of nine films with much La or Zr, and only 0.4 to 0.6 of the four highest measured constants, those of Nb₂O₅, SrTa₂O₆, LaLuO₃ and a bismuth borate.", "electronic_dielectric_constant": 2.87, "static_dielectric_constant": 9.8, "mean_born_charges_e": {"Al": 2.73, "O": -1.88, "Si": 3.24, "Y": 3.64}}, "run_times": ["r²SCAN+rVV10 relaxation, perturbation theory with a field and Allen–Feldman sums in our DFT code (101 atoms): 464 s on 16 vCPUs (AMD EPYC)."]}